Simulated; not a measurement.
{"formula": "LiTl3V2Cl9", "space_group": "C2/m", "property": "altermagnetism and spin splitting", "method": {"name": "r²SCAN+U (U = 1 eV on V)", "program": "dft", "known_error": "Its classing of a given order agreed with a second analysis for all 137 antiferromagnets in our tests, so it is as sure as the calculated order and structure."}, "notes": ["These values belong to the calculated collinear order, which may well not be the real one, and another order would have others.", "In the calculated order, spins are parallel out to 4.88 Å, and opposed in all of the V–V pairs at 4.99 Å and in 6/7 at 6.97 Å. The real crystal's pattern can be another.", "The values leave out spin–orbit coupling.", "The remaining notes are on the crystal's structure and ground state.", "In our tests on five chlorides and bromides, the gap in r²SCAN with a U was up to 1.5 eV too narrow.", "r²SCAN+U can choose the wrong magnetic order, or give one to a crystal that really has none.", "With a U, an order of the d orbitals can distort a crystal far more than it really does."], "caution": "The crystal's structure or ground state is in some doubt; see the notes after the results.", "values": {"is_altermagnet": false, "largest_spin_moment_within_a_sphere_μB": 2.12}, "structure": {"cell": {"a": 12.031, "b": 7.026, "c": 8.573, "beta": 90.64}, "sites": [["Li", "2a", 0, 0, 0], ["Tl", "2c", 0, 0, 0.5], ["Tl", "4i", 0.3319, 0, 0.8537], ["V", "4i", 0.3348, 0, 0.3319], ["Cl", "2d", 0, 0.5, 0.5], ["Cl", "4f", 0.25, 0.25, 0.5], ["Cl", "4i", 0.1701, 0, 0.1748], ["Cl", "8j", 0.0853, 0.2554, 0.8274]], "relaxed_in": "r²SCAN+U (U = 1 eV on V)", "starting_structure": "a calculated one from the Alexandria database"}, "ground_state": {"method": "r²SCAN+U", "program": "dft", "energy_above_hull_meV_per_atom": 27, "magnetic_order": "antiferromagnetic"}, "notes_on_the_results": {"notes": ["It isn't an altermagnet, since a translation takes one spin's atoms to the other's, which makes the two spins' bands the same at every k-point. None of the orders that were searched is one.", "The remaining notes are on the crystal's structure and ground state.", "The crystal's relaxation began in space group P-3m1 with 15 atoms in the primitive cell, and didn't keep that symmetry.", "Against the structure on which the magnetic orders were first compared, the lowest one's relaxation strains the crystal by up to 1.3%.", "The ground state's band edges weren't searched for again with spin–orbit coupling, so its gap with that may be too wide."]}}